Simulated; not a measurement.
{"formula": "PdAl", "space_group": "Pm-3m", "property": "optical response and colour of a metal", "method": {"name": "r²SCAN", "program": "dft", "known_error": "In our tests on 21 metals, its reflectance near 633 nm missed the measured one by 4 percentage points in the median, but by 19 to 28 in copper, TiN and AuAl₂, and in an earlier test by 38 in VN."}, "notes": ["The spectrum is that of independent particles, without local fields or spin–orbit coupling. The free electrons' damping isn't calculated, but taken as 0.1 eV. The transitions between bands are smeared by 0.1 eV, and their lifetimes, which would smooth peaks and dips, are left out.", "A reflectance is a flat surface's at normal incidence, and the colour is that of its mirror reflection in daylight. They and ε are means over polarisations. The film is free-standing and has that mean ε, and the sunlight is AM1.5G. The sphere is far smaller than the wavelength, and a value for a range is a mean over photon energy. The dip is the lowest clear local minimum from 390 to 750 nm, and its place is only rough.", "The lowest plasmon is taken as the first energy at which ε₁ rises through zero with an ε₂ under 2, or under 5 if that zero is sharp. The strongest peak of energy loss can lie far higher.", "The remaining notes are on the crystal's structure and ground state.", "A real form can lie above another if it is made at high pressure or temperature. DFT can also misrank two forms, as r²SCAN puts rutile above anatase, and hcp Co above bcc."], "structure": {"cell": {"a": 3.052}, "sites": [["Pd", "1a", 0, 0, 0], ["Al", "1b", 0.5, 0.5, 0.5]], "relaxed_in": "r²SCAN", "starting_structure": "a calculated one from the Materials Project"}, "values": {"unscreened_plasma_energy_of_free_electrons_eV": 8.29, "lowest_plasmon_eV": 2.38, "interband_onset_eV": null, "width_of_clear_window_above_plasmon_eV": 0.0, "reflectance_percent": {"450 nm": 27, "550 nm": 48, "633 nm": 90, "650 nm": 92}, "permittivity_at_633_nm": {"ε1": -7.5, "ε2": 1.2}, "dip_in_reflectance": {"wavelength_nm": 500, "reflectance_percent": 15}, "interband_ε2": {"0.5 eV": 1.9, "0.75 eV": 0.57, "1 eV": 0.32, "1.25 eV": 0.22, "1.5 eV": 0.18, "2 eV": 0.43, "3 eV": 9.0, "5 eV": 5.1}, "plasmonic_quality_−ε1/ε2_at_633_nm": 6.1, "colour_CIELAB": {"L*": 78, "a*": 32, "b*": 34, "C*": 47}, "sunlight_absorbed_by_an_opaque_piece_percent": 24, "daylight_through_a_10_nm_film_percent": 77, "absorption_of_a_small_sphere_in_water_um2_per_um3": {"400 to 700 nm": 34, "700 to 1350 nm": 0.94}, "mean_interband_ε2_from_800_to_2500_nm": 0.48}, "ground_state": {"method": "r²SCAN", "program": "dft", "energy_above_hull_meV_per_atom": 35, "magnetic_order": "none"}, "notes_on_the_results": {"notes": ["With the transitions between bands, the lowest plasmon lies at 2.38 eV, where the mean ε₁ rises through zero and ε₂, with the free electrons' part, is 2.3. With such a loss a zero counts only if its width is under a fifth of its energy, and this one's is 0.31 eV.", "Up to 8 eV, the mean ε₂ of the transitions between bands has local peaks of 9.8 at 3.6 eV and 6.6 at 5.7 eV. It is already over 1 at 0.3 eV, the lowest energy that is looked at, so no onset is given. But it falls under 1 higher up. Counting only energies below 5 eV, it stays there longest from 0.62 eV, and that stretch ends at 2.17 eV. It is over 1 at the plasmon, so no clear window, in which it would stay under 1, opens there.", "Between 0.5 and 5 eV, a small sphere of it in water absorbs with its most prominent peak at 2.15 eV, where its cross-section for each volume is 142 μm² per μm³ and ε is −3.6 + 1.6i. The sphere's plasmon needs ε₁ near −3.5 and a small ε₂.", "The remaining notes are on the crystal's structure and ground state.", "The crystal lies 35 meV per atom above another structure of this formula, one from the Materials Project in space group P2_13."]}, "run_times": {"this_property": ["r²SCAN single point with independent-particle optics (2 atoms, 2,048 k-points, 15 empty bands): 17 s on 4 vCPUs (Intel Xeon)."]}}